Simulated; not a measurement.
{"material": "amorphous As₄₅Te₂₉Se₂₆", "family": "selector and phase-change alloys", "design": {"base": "As", "second": "Te", "second_percent": 29, "third": "Se", "third_percent": 26, "fourth": null, "fourth_percent": 0}, "nominal_atomic_percent": {"As": 45.0, "Se": 26.0, "Te": 29.0}, "method": "One cell of this glass, which learned potentials quenched from the melt and DFT then relaxed. One cell's values scatter about the glass's. The melts were cooled under a load, which was chosen to bring six trial glasses near their measured densities. So fast a quench leaves more disorder than a real glass has, and the composition may really crystallise or unmix. VASP then calculated the cells in r²SCAN+rVV10 at one k-point, without spin. A cell counts as relaxed if no force is over 0.15 eV/Å. A learned potential proposes how the ions follow a strain or a field, and directions in which it slides are pinned. That can leave one cell's modulus a fifth too high. The moduli are Voigt's averages, an upper bound. Neighbours are counted within 0.4 Å of the sum of their covalent radii but not across four-membered rings, and their means are over the atoms. The mean bond length averages each kind of bond's median. The formation energy is from the elements' crystals and molecules, whose runs had their own cutoff and k-meshes, with no correction. The electrons' responses are plain r²SCAN's. The spectrum is of independent electrons on a finer mesh, with the empty bands raised by HSE06's shift. Tauc's line is fitted where α is 100,000 to 400,000 per cm. The index is at 1550 nm, from that spectrum alone. The index leaves out the defects' absorption, below the Tauc gap or under 0.25 eV in r²SCAN. A nearly gapless cell's index can be a fifth from the others'.", "check_against_measurements": {"summary": "Against measurements on chalcogenide films and glasses, this method's mean error, and its root-mean-square error in a change, were: density 3% low and 4% (32 cases, and 1 with no value); Young's modulus 14% low and 20% (32 cases); index 7% high and 11% (18 cases); dielectric constant κ 4% high and 24% (8 cases, and 2 with no value); Tauc gap 22% low and 29% (27 cases). Over amorphous materials of all sorts, they were 1% high and 2% for 50 bond lengths, and 1% high and 13% for 53 coordination numbers. Between like materials the Tauc gap did no better than predicting no change. There were too few cases to judge dielectric constant κ. No formation energy or thermal conductivity was compared.", "properties": {"density": {"bar": "met", "least_change_taken_as_resolved": "10%"}, "Young's modulus": {"bar": "missed, with an error in a change of 20%, against a bar of 13% and 44% for predicting no change", "least_change_taken_as_resolved": "22%"}, "refractive index": {"bar": "missed, with an error in a change of 11%, against a bar of 3.5% and 22% for predicting no change", "least_change_taken_as_resolved": "13%"}, "mean bond length": {"bar": "missed, with an error in a change of 2.7% among films, against a bar of 2% and 22% for predicting no change", "least_change_taken_as_resolved": "4%"}, "mean coordination number": {"bar": "missed, with an error in a change of 13% (15% among films), against a bar of 10% and 69% for predicting no change", "least_change_taken_as_resolved": "17%"}}, "failed": {"Tauc gap, between like materials": "an error in a change of 29%, against a bar of 9% and 24% for predicting no change"}}, "atoms_in_the_cell": {"As": 44, "Se": 26, "Te": 29}, "density_g_per_cm3": 4.865, "youngs_modulus_gpa": 14.659, "mean_coordination": 2.444, "mean_bond_length_angstrom": 2.539, "formation_energy_ev_per_atom": 0.049, "static_dielectric_constant": 14.497, "refractive_index": 3.451, "tauc_gap_ev": 1.044, "bulk_modulus_gpa": 13.446, "shear_modulus_gpa": 5.56, "electronic_dielectric_constant": 10.698, "hse06_gap_between_levels_at_gamma_ev": 1.316, "failures": [], "structure_from_the_learned_potential": {"cubic_cell_side_angstrom": 14.488, "positions_angstrom": {"As": [[12.506, 4.909, 6.192], [10.757, 0.425, 6.317], [1.995, 1.922, 8.992], [11.773, 12.142, 13.914], [2.588, 2.005, 3.404], [2.2, 5.133, 4.672], [13.337, 4.569, 3.861], [14.417, 11.896, 5.249], [8.991, 10.381, 11.82], [6.626, 7.364, 7.371], [13.654, 13.659, 2.417], [4.67, 13.194, 0.257], [11.328, 6.337, 1.501], [1.777, 8.397, 8.224], [6.012, 0.921, 4.881], [5.35, 4.093, 8.946], [14.149, 9.63, 12.333], [5.578, 0.447, 13.279], [1.884, 10.787, 0.628], [10.059, 8.12, 11.604], [13.447, 4.145, 13.801], [12.249, 10.363, 1.114], [4.678, 7.916, 5.865], [12.671, 0.497, 9.799], [6.591, 5.337, 10.802], [10.007, 5.061, 14.261], [1.708, 4.948, 10.408], [6.492, 5.971, 3.952], [10.311, 13.458, 9.528], [5.54, 0.735, 9.622], [13.69, 10.725, 8.375], [6.047, 5.034, 14.025], [3.628, 2.046, 13.623], [8.727, 13.526, 0.608], [9.155, 7.415, 9.386], [6.734, 13.113, 5.424], [9.4, 8.206, 3.329], [8.174, 1.416, 3.623], [4.465, 0.416, 2.985], [10.921, 4.568, 3.219], [13.858, 4.842, 9.57], [2.877, 8.788, 3.482], [4.033, 2.551, 10.384], [4.31, 0.256, 7.54]], "Se": [[3.17, 6.212, 6.604], [13.048, 6.788, 4.777], [0.13, 4.625, 7.306], [11.774, 1.903, 7.991], [7.037, 2.396, 8.684], [9.398, 2.266, 5.581], [1.577, 8.932, 13.631], [1.411, 10.556, 9.379], [5.293, 12.608, 7.334], [2.808, 7.116, 10.044], [8.978, 13.721, 7.601], [14.012, 9.689, 6.186], [11.645, 5.103, 12.515], [3.804, 3.37, 4.976], [3.763, 9.552, 7.376], [12.123, 14.181, 0.656], [2.438, 14.049, 8.896], [7.058, 8.255, 3.063], [12.386, 12.234, 3.957], [13.626, 5.84, 1.02], [4.503, 5.993, 12.568], [13.613, 12.925, 7.376], [7.045, 3.55, 12.35], [12.282, 8.872, 13.692], [7.683, 4.491, 2.678], [7.882, 5.928, 5.979]], "Te": [[5.601, 11.529, 3.619], [9.653, 10.152, 1.558], [9.082, 4.853, 9.574], [6.947, 11.786, 14.33], [11.415, 7.682, 8.04], [3.062, 6.364, 2.49], [7.462, 9.86, 6.753], [11.253, 1.553, 11.77], [4.677, 9.831, 12.023], [7.39, 1.336, 0.466], [6.78, 10.343, 10.326], [14.181, 12.211, 12.905], [1.007, 5.587, 12.845], [3.19, 12.829, 3.951], [1.058, 0.729, 5.157], [9.019, 14.377, 11.604], [0.358, 1.807, 11.041], [10.548, 10.879, 9.791], [9.059, 13.398, 3.28], [9.876, 9.56, 5.631], [13.192, 1.465, 3.633], [0.503, 9.71, 2.78], [4.641, 3.366, 1.161], [4.158, 9.528, 1.297], [3.414, 12.279, 12.598], [10.986, 2.497, 1.653], [2.052, 0.291, 0.218], [13.389, 7.423, 9.926], [8.485, 7.132, 13.409]]}}, "structure_relaxed_by_dft": {"cubic_cell_side_angstrom": 14.564, "positions_angstrom": {"As": [[12.795, 5.034, 6.174], [10.896, 0.753, 6.507], [2.071, 1.71, 8.742], [11.97, 12.484, 14.004], [3.048, 1.846, 3.526], [2.393, 4.652, 4.886], [13.687, 5.041, 3.848], [14.453, 11.931, 5.433], [9.318, 10.541, 11.803], [6.522, 7.139, 7.356], [13.851, 13.835, 2.547], [3.984, 13.285, 0.312], [11.662, 6.794, 1.362], [1.733, 8.593, 8.165], [6.324, 0.647, 5.061], [5.308, 4.112, 8.695], [14.24, 9.941, 12.284], [5.644, 0.017, 13.552], [1.623, 10.552, 0.83], [10.09, 8.157, 11.649], [12.666, 3.729, 14.192], [12.355, 10.621, 1.04], [4.651, 7.652, 5.786], [12.908, 0.68, 9.714], [6.385, 5.345, 10.623], [9.686, 5.619, 0.169], [1.979, 5.201, 10.101], [6.555, 5.828, 3.95], [10.403, 13.581, 9.424], [5.773, 0.759, 9.364], [13.79, 11.215, 8.689], [5.799, 5.149, 14.15], [3.921, 1.928, 13.323], [8.541, 13.475, 0.896], [8.988, 7.559, 9.521], [7.178, 12.898, 5.443], [9.431, 8.288, 3.003], [8.293, 1.478, 3.677], [4.835, 0.134, 3.115], [11.301, 5.155, 3.191], [14.051, 4.962, 9.711], [2.581, 8.422, 3.707], [4.098, 2.448, 10.096], [4.46, 0.022, 7.408]], "Se": [[2.935, 6.177, 6.628], [13.478, 7.097, 5.089], [0.197, 4.453, 7.431], [11.661, 2.242, 8.309], [7.041, 2.493, 8.227], [9.681, 2.518, 5.416], [1.483, 8.987, 13.584], [1.597, 10.769, 9.196], [5.582, 12.476, 7.267], [2.351, 7.581, 10.323], [8.966, 14.296, 7.656], [13.489, 10.023, 6.607], [10.846, 4.615, 12.907], [4.339, 3.208, 5.04], [3.862, 9.429, 7.247], [12.253, 14.434, 0.847], [2.633, 13.937, 8.877], [7.095, 8.047, 2.808], [12.523, 12.494, 4.108], [13.589, 5.8, 0.362], [3.943, 6.382, 13.205], [13.831, 13.285, 7.403], [6.532, 3.668, 12.375], [12.303, 9.284, 13.58], [7.689, 4.266, 2.732], [7.887, 5.758, 6.004]], "Te": [[5.689, 11.275, 3.779], [9.731, 10.428, 1.399], [8.806, 4.974, 9.716], [6.55, 11.667, 1.08], [11.242, 7.536, 8.161], [2.899, 6.045, 2.678], [7.357, 9.619, 6.576], [11.749, 1.051, 12.065], [4.765, 10.065, 12.098], [7.245, 1.2, 0.755], [6.969, 10.692, 10.543], [14.439, 12.451, 13.079], [1.984, 4.816, 12.723], [3.304, 12.796, 4.077], [1.396, 0.634, 5.248], [9.216, 14.509, 11.533], [0.527, 1.854, 10.882], [10.263, 10.959, 9.406], [9.457, 13.628, 3.354], [9.788, 9.278, 5.483], [13.772, 1.632, 3.728], [0.256, 9.329, 2.784], [4.492, 3.302, 0.922], [3.841, 9.244, 1.538], [3.445, 12.472, 12.384], [11.291, 2.931, 1.803], [2.028, 0.582, 0.08], [13.487, 7.558, 9.808], [8.301, 7.427, 13.377]]}}, "run_times": ["melt and quench on a learned NEP in LAMMPS, and an anneal on PET-MAD-S 1.6, 6 runs (97 to 101 atoms): 1,002 to 1,651 s each on 4 vCPUs (AMD EPYC).", "r²SCAN+rVV10 relaxation in VASP, 6 runs (97 to 101 atoms): 875 to 2,797 s each on 16 vCPUs (AMD EPYC, Intel Xeon).", "r²SCAN response to a field in VASP, 3 runs (97 to 99 atoms): 1,978 to 4,790 s each on 16 vCPUs (AMD EPYC).", "r²SCAN+rVV10 force constants in VASP, 2 runs (97 to 99 atoms): 503 to 581 s each on 16 vCPUs (AMD EPYC, Intel Xeon).", "r²SCAN+rVV10 elastic constants in VASP, 6 runs (97 to 101 atoms): 782 to 1,315 s each on 16 vCPUs (AMD EPYC, Intel Xeon).", "HSE06 levels in VASP, 4 runs (97 to 101 atoms): 205 to 282 s each on 16 vCPUs (AMD EPYC, Intel Xeon).", "r²SCAN optical spectrum in VASP, 4 runs (97 to 101 atoms): 340 to 1,452 s each on 16 vCPUs (AMD EPYC, Intel Xeon).", "r²SCAN response to a field in VASP, with no result: 67 s on 16 vCPUs (Intel Xeon)."]}